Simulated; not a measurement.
{"fragment": "cyclo[CCCCHCH]", "formula": "C5H2", "face": "IrAl(110)", "about": "Part of a network of reactions for the thermal atomic layer deposition of IrAl on itself. The slab was cut from the crystal at rev-vdW-DF2's lattice (a = 3.006 Å), and is 6.5 Å thick, with its lowest 50% of atoms held and Al and Ir outermost. In rev-vdW-DF2 it had the lowest surface energy, by only 1 to 3%, of 8 endings of 5 low-index faces that aren't polar, each in its smallest cell, at chemical potentials midway between those of the film's equilibria with its two neighbouring solids. In rev-vdW-DF2's tests of this slab with Cl, CO and an adatom, a finer k-mesh than the energies' moved an energy of adsorption by up to 0.04 eV (2.2%), a wider cell (where the site was the same) by 0.02 eV (1.0%), and more held layers by 0.08 eV (4.1%), where the percentages are of those energies' mean size.", "method": "Plane-wave PAW DFT. rev-vdW-DF2 made the structures and vibrations, from starts that learned potentials proposed, and r²SCAN+rVV10, optB88-vdW and RPBE are single points on those structures. optB88-vdW is close kin to rev-vdW-DF2, so their agreement shows little, and RPBE has no dispersion, so it binds large fragments too weakly. A star marks what is adsorbed. Each fragment is alone in its cell on a clean face, where a film that grows is crowded and rough. Energies are electronic, with no zero-point energy unless they say so. The slab is Al32Ir32, with its lowest 32 atoms held, in a cell of 1.02 nm² by 22.5 Å, with a dipole correction. Its k-mesh is 2×2 shifted for structures and 3×3 for energies, which are extrapolated from a Gaussian smearing of 0.2 eV. Each energy had a search for lower electronic states. rev-vdW-DF2's also tested for a magnet, and the other methods have spin only where it found one. Free molecules and solids were relaxed in rev-vdW-DF2 too, in cells and meshes of their own, and each method has one cutoff for them and the slab. Atoms count as bonded within 1.22 times the sum of their covalent radii plus 0.1 Å, and hollows of different stacking aren't told apart. Wavenumbers are with the slab held still, so by the reduced mass the stretch of a bond to one of its atoms is too low, by up to about half where that atom is much the lighter.", "search": "The learned potential PET-MAD relaxed 112 starts, which were made by docking it at random sites. It then tried 96 changes to the lowest. Another learned potential relaxed 144 more starts. DFT relaxed 5 of the proposed structures.", "known_errors": ["Against 9 binding energies of H, O and small molecules on Ru, Rh and Ir, derived from measurements, the mean absolute error was 0.33 eV (29% of the mean size) in rev-vdW-DF2, 0.49 (43%) in r²SCAN+rVV10, 0.33 (29%) in optB88-vdW and 0.29 (25%) in RPBE. In rev-vdW-DF2, all of them were too strong. RPBE's error is mostly that of NH₃ and two alkanes, which it binds too weakly or not at all. In rev-vdW-DF2, 7 differences between them of over 0.2 eV (0.61 on average) were 25% off, and 100% had the right sign. So rev-vdW-DF2 missed our pass mark (0.2 eV and 25%, with differences under 50% off and 85% right in sign). Trends between faces are barely tested. No measured case had a halogen, a precursor or a large ligand, or was on Mo or a compound.", "A random 75 early fragments were searched again, about three times as hard and from another seed. In rev-vdW-DF2 that found a state over 0.1 eV lower (3% of a mean formation energy) in 6 of them, by at most 0.8 eV. The larger ones among them had had about 50 to 65 starts on PET-MAD, where later ones have 112."], "first_starts_that_became_something_else_on_PET-MAD": {"CHCCCCH*": 1, "CCHCHCC*": 1}, "formation_energy_eV": {"reaction": "5 CH4(g) → cyclo[CCCCHCH]* + 9 H2(g)", "rev-vdW-DF2": 7.8, "r²SCAN+rVV10": 8.59, "optB88-vdW": 7.95, "RPBE": 9.41, "range": "1.61 eV, 19% of their mean size (0.79 eV without RPBE)", "signs": "agree"}, "in_rev-vdW-DF2": {"bonded": "C to 1 Al and 1 Ir (×3); C to 1 Ir; C to 1 Al", "bonds_to_the_slab_Å": {"C1–Al(s)": [1.98], "C1–Ir(s)": [2.17], "C2–Al(s)": [2.12], "C2–Ir(s)": [2.14], "C3–Ir(s)": [2.33], "C5–Al(s)": [2.49], "C7–Ir(s)": [2.09], "C7–Al(s)": [2.37]}, "own_bonds_Å": {"C1–C2": 1.47, "C2–C3": 1.49, "C3–H4": 1.09, "C3–C5": 1.46, "C5–H6": 1.1, "C1–C7": 1.47, "C5–C7": 1.42}, "bader_charge_e": -1.41, "bader_charges_e": {"C1": -0.52, "C2": -0.4, "C3": -0.11, "H4": 0.07, "C5": -0.24, "H6": 0.06, "C7": -0.26}, "work_function_eV": {"clean": 5.22, "with_it": 4.99}, "d_band_centre_of_the_bonded_atoms_when_clean_eV": -1.69, "largest_move_of_a_slab_atom_Å": 0.5, "wavenumbers_cm-1": "180 196 298 321 401 472 601 700 701 763 782 792 953 967 1000 1039 1134 1218 1288 3049 3068", "poses_and_their_eV_above_it_on_the_structures_mesh": [["C to 1 Al and 1 Ir (×3); C to 1 Ir; C to 1 Al", 0.0], ["C to 1 Al and 1 Ir (×4); C to 1 Ir", 0.08], ["C to 2 Ir; C to 1 Al and 1 Ir (×2); C to 1 Ir (×2)", 0.24]], "structure_Å": "C1 0.00 0.00 1.25; C2 1.14 -0.93 1.34; C3 2.29 -0.12 1.85; H4 3.04 -0.57 2.51; C5 1.84 1.26 1.97; H6 2.40 2.05 2.47; C7 0.51 1.37 1.47; Al(s) 0.93 0.11 -0.50; Ir(s) -1.66 0.08 -0.15; Ir(s) 1.73 -2.37 -0.13; Ir(s) 3.50 -0.04 -0.14; Al(s) 2.60 2.53 -0.03; Ir(s) -0.15 2.57 -0.10"}, "run_times": ["a search for a fragment's poses with the learned potential PET-MAD (71 atoms): 524 s on 16 vCPUs (Intel Xeon).", "relaxations with a learned potential, and not DFT (71 atoms): 17 s on one shared H100.", "rev-vdW-DF2 relaxation of a slab, 6 runs (64 to 71 atoms): 18 to 142 s each on 16 vCPUs (AMD EPYC, Intel Xeon).", "rev-vdW-DF2 single point on a slab, with a search for lower electronic states, 4 runs (64 to 71 atoms): 18 to 226 s each on 16 vCPUs (AMD EPYC, Intel Xeon).", "r²SCAN+rVV10 single point on a slab, with a search for lower electronic states, 2 runs (64 to 71 atoms): 67 to 131 s each on 16 vCPUs (AMD EPYC, Intel Xeon).", "optB88-vdW single point on a slab, with a search for lower electronic states, 2 runs (64 to 71 atoms): 24 to 105 s each on 16 vCPUs (AMD EPYC, Intel Xeon).", "RPBE single point on a slab, with a search for lower electronic states, 2 runs (64 to 71 atoms): 18 to 22 s each on 16 vCPUs (AMD EPYC).", "rev-vdW-DF2 force constants of an adsorbate by finite differences in the DFT code, 2 runs (71 atoms): 183 to 681 s each on 16 vCPUs (AMD EPYC, Intel Xeon)."]}